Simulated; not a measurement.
{"formula": "CaEuBi", "space_group": "I4/mmm", "property": "magnetic ground state among collinear orders", "method": {"name": "r²SCAN+rVV10", "program": "dft", "known_error": "On compounds whose moments are Eu's in our tests, it told rightly whether a magnet has a net moment or is an antiferromagnet in 40 of 65, gave a net moment to 25 of the 51 antiferromagnets, and gave moments to all 6 that have no magnetic order. Its competing phases and elements may have used any of our builds. Put on one zero, their energies agreed within 0.13 meV per atom in nine of ten, but about one magnetic run in fifty ended in another state."}, "notes": ["The moments are spins alone, and a site's is that within a sphere whose radius is about 0.4 of its atom's shortest bond.", "The values with spin–orbit coupling rest on a further run, with no atom moved and the spins started along c. All the others leave it out.", "r²SCAN can make the volume of a compound of divalent Eu 5% too small."], "caution": "Some of these results are doubtful; see the notes after them.", "values": {"magnetic_order": "antiferromagnetic", "kind_of_order_is_decided_in_this_method": true, "net_moment_μB_per_formula_unit": 0.0, "site_moments_μB": {"Eu": [6.99, -6.99], "Bi": [0.05, -0.05]}, "with_spin_orbit": {"sizes_of_spin_moments_μB": {"Eu": 6.95}}, "without_it_on_the_same_k_points": {"sizes_of_spin_moments_μB": {"Eu": 6.99}}, "list_of_orders": [{"order": "the ground state's order (spins opposed in none of the Eu–Eu pairs at 4.32 Å, none at 4.85 Å and all at 6.05 Å)", "energy_meV_per_magnetic_atom": -73}, {"order": "spins opposed in all of the Eu–Eu pairs at 4.32 Å, none at 4.85 Å and all at 6.05 Å", "energy_meV_per_magnetic_atom": -48}, {"order": "spins opposed in half of the Eu–Eu pairs at 4.32 Å, half at 4.85 Å and all at 6.05 Å", "energy_meV_per_magnetic_atom": -35}, {"order": "spins opposed in half of the Eu–Eu pairs at 4.32 Å, all at 4.85 Å and all at 6.05 Å", "energy_meV_per_magnetic_atom": -31}, {"order": "parallel spins", "energy_meV_per_magnetic_atom": 0}]}, "structure": {"cell": {"a": 4.839, "c": 17.357}, "sites": [["Ca", "4c", 0, 0.5, 0], ["Eu", "4e", 0, 0, 0.1746], ["Bi", "4e", 0, 0, 0.3666]], "relaxed_in": "r²SCAN+rVV10", "starting_structure": "a calculated one from the Open Quantum Materials Database"}, "ground_state": {"method": "r²SCAN+rVV10", "program": "dft", "energy_above_hull_meV_per_atom": 0}, "notes_on_the_results": {"notes": ["By their coarse meshes of k-points, the list's energies can be several meV off.", "Spins are parallel out to 4.84 Å, and opposed in all of the Eu–Eu pairs at 6.06 Å and in none at 6.84 Å. The spins form (001) layers 2.6 to 6.1 Å apart, two up and two down.", "This is the lowest state found from eight collinear starts. The list's distances and energies, per Eu, are from rougher runs with fewer k-points, on the structure relaxed from parallel spins. With the two compared states relaxed and with the full k-points, this state lies 74 meV per Eu below parallel spins. The list leaves out further states, from +2.1 up.", "r²SCAN puts europium's filled 4f states too high, which often closes a gap. In that functional the crystal's electrons nearly fill whole bands, so the real one may well be a semiconductor.", "Spin–orbit coupling takes the ground state's density of states at the Fermi level from 0.21 to 0.94 per eV per atom. So large a change may come from a sharp peak, and is then unreliable.", "r²SCAN+rVV10 can choose the wrong magnetic order in a metal."]}}